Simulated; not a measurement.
{"material": "amorphous Hf₅₁Zr₂₅Al₁₄Ti₁₀ oxide", "nominal_atomic_percent": {"Al": 4.78, "Hf": 17.41, "O": 65.87, "Ti": 3.41, "Zr": 8.53}, "how_its_cells_were_made": "The learned potential PET-MAD-S 1.6 cooled 6 melts of about 99 atoms (starting temperature 3900 to 4400 K) at 86 to 96 K/ps, with its pressure corrected to DFT's, to 45% of their starting temperature, and then to 300 K in a few ps. VASP, in r²SCAN+rVV10 without spin, then relaxed each glass's atoms and volume at 0 K. Springs kept the hot anions from pairing. So fast a quench leaves more disorder than a real glass has, and the composition may really crystallise or unmix.", "cell": "Number 4 of 6. One cell's values scatter about the glass's.", "atoms_in_the_cell": {"Al": 4, "Hf": 17, "O": 64, "Ti": 4, "Zr": 8}, "structure": {"method": "A learned potential's quench, last relaxed in r²SCAN+rVV10 by our DFT code.", "cubic_cell_side_angstrom": 10.553, "positions_angstrom": {"Al": [[8.89, 2.68, 6.33], [5.18, 2.22, 2.63], [10.34, 3.95, 3.58], [9.36, 8.25, 6.53]], "Hf": [[0.26, 8.4, 9.25], [1.71, 5.88, 0.56], [10.29, 7.41, 3.81], [0.79, 10.48, 6.03], [6.62, 8.07, 3.19], [4.48, 4.67, 8.65], [7.39, 4.69, 4.04], [1.8, 3.67, 6.44], [1.97, 9.87, 1.65], [8.01, 2.01, 1.7], [8.57, 0.18, 8.74], [5.83, 5.84, 0.77], [0.88, 2.17, 1.02], [8.14, 0.06, 4.99], [3.49, 8.0, 10.1], [5.45, 6.44, 6.09], [2.42, 7.46, 6.66]], "O": [[8.12, 0.63, 0.21], [8.57, 7.99, 2.82], [5.57, 3.12, 7.82], [7.59, 6.24, 10.35], [1.8, 1.55, 6.92], [2.87, 3.46, 8.3], [3.71, 5.74, 10.38], [5.78, 4.19, 10.17], [9.98, 5.56, 2.89], [3.99, 0.54, 8.84], [9.43, 6.72, 5.56], [3.69, 8.43, 8.17], [1.79, 0.3, 4.37], [9.34, 4.88, 9.14], [6.43, 9.88, 9.08], [3.45, 9.26, 3.04], [10.46, 3.43, 6.88], [2.62, 9.6, 6.4], [9.01, 7.27, 8.03], [3.54, 3.26, 5.43], [0.56, 8.32, 7.13], [1.26, 5.61, 6.76], [4.15, 7.94, 5.27], [8.3, 2.06, 8.15], [6.84, 9.19, 1.44], [6.49, 9.55, 4.42], [1.8, 6.97, 9.21], [4.74, 1.35, 4.06], [5.97, 4.36, 5.37], [9.87, 2.79, 2.33], [10.44, 10.32, 8.38], [8.24, 3.42, 0.29], [6.85, 6.63, 4.6], [5.1, 7.0, 2.34], [6.02, 8.11, 7.19], [1.74, 9.37, 10.22], [9.82, 9.21, 5.03], [0.07, 0.36, 1.16], [2.5, 7.66, 1.36], [8.22, 9.63, 6.97], [5.0, 0.37, 6.4], [3.97, 5.64, 4.47], [9.02, 3.75, 4.69], [6.79, 2.96, 3.03], [1.33, 3.77, 4.36], [6.26, 5.73, 8.04], [5.89, 1.35, 1.29], [10.45, 6.85, 0.34], [2.48, 1.32, 1.69], [4.24, 3.65, 2.4], [1.61, 7.41, 4.65], [8.12, 4.29, 6.92], [7.35, 5.42, 2.12], [8.46, 0.39, 2.96], [8.91, 8.91, 10.02], [0.36, 8.81, 2.43], [1.19, 1.83, 9.68], [4.2, 9.68, 0.56], [7.34, 1.81, 5.62], [5.5, 7.53, 10.15], [2.29, 5.47, 2.53], [3.79, 5.91, 7.18], [0.65, 4.22, 0.6], [9.75, 1.18, 5.75]], "Ti": [[5.87, 10.28, 0.39], [2.53, 1.62, 8.57], [4.9, 9.82, 7.81], [3.16, 4.22, 3.72]], "Zr": [[9.78, 5.39, 7.24], [9.17, 5.26, 0.73], [9.09, 9.55, 1.5], [7.5, 3.86, 8.86], [3.24, 7.21, 3.33], [3.69, 10.24, 4.76], [7.11, 7.66, 8.85], [5.41, 2.45, 5.92]]}}, "density": {"method": "The volume that VASP's r²SCAN+rVV10 gave after the learned potential's quench.", "known_error": "It was 4% from the measured density (root mean square) in 45 oxide glasses and dense films.", "g_per_cm3": 7.19}, "thermal_conductivity": {"method": "Calculated by the harmonic theory of Allen and Feldman, in r²SCAN+rVV10 without spin, by our plane-wave PAW DFT code. That relaxed the cell's atoms again at its volume, to 0.003 eV/Å, and found its force constants by perturbation theory, at 500 eV and Γ. They were interpolated to 4×4×4 wavevectors, with the long-ranged forces of the Born charges. A mode's diffusivity sums its couplings to the others by the heat flux, and we gave that sum's delta function a Gaussian's standard deviation of 1.2 meV, which is four spacings of the lower half of the modes. The modes have Bose–Einstein statistics, and the structure is frozen at every temperature. Anharmonicity, the long free paths of sound waves, any electrons' heat and a film's interfaces are left out.", "known_error": "It usually reads low, and it failed its check on films. For about 55 bulk oxide glasses at room temperature, it gave a median 0.8 of the measured value, and 0.65 to 1.1 for eight in ten. About a quarter of those were measured as diffusivities, which we multiplied by our own heat capacities. For 19 oxide and nitride films the median was 0.8 too, but that range was 0.5 to 1.6, and it predicted the changes between one laboratory's films no better than assuming none. In–Zn and In–Ga–Zn oxides read 0.45 to 0.75, and no oxide of Hf or Zr could be checked. Other temperatures are nearly unchecked, and the cold values can be much lower still, as Si₃N₄'s was at 100 K.", "at_300_k_w_per_m_k": 0.868, "along_x_y_and_z_at_300_k_w_per_m_k": [0.885, 0.877, 0.844], "by_temperature_w_per_m_k": {"100 K": 0.393, "150 K": 0.567, "200 K": 0.7, "250 K": 0.798, "300 K": 0.868, "400 K": 0.958, "500 K": 1.01, "600 K": 1.04}}, "dielectric_response": {"method": "Perturbation theory in r²SCAN+rVV10 by our DFT code, on a shifted 2×2×2 mesh, with the ions' part from the harmonic modes at Γ. One soft mode can dominate that part in a cell.", "known_error": "These weren't themselves checked against measurements. In 356 oxide cells both constants were a median 2% above those of a method in VASP, whose static constant erred by about 25% against measured oxides. That one was 1.6 to 1.8 times too high for five of nine films with much La or Zr, and only 0.4 to 0.6 of the four highest measured constants, those of Nb₂O₅, SrTa₂O₆, LaLuO₃ and a bismuth borate.", "electronic_dielectric_constant": 4.39, "static_dielectric_constant": 18.4, "mean_born_charges_e": {"Al": 3.06, "Hf": 5.05, "O": -2.46, "Ti": 4.58, "Zr": 5.12}}, "run_times": ["r²SCAN+rVV10 relaxation, perturbation theory with a field and Allen–Feldman sums in our DFT code (97 atoms): 690 s on 16 vCPUs (AMD EPYC)."]}